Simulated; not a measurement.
{"formula": "AgBiSe2", "space_group": "R-3m", "property": "effective masses", "method": {"name": "r²SCAN without spin–orbit coupling or phonons, as the bare bands' conductivity masses, averaged over each edge's carriers at 300 K", "program": "The DFT code and BoltzTraP2 26.3.1", "known_error": "Without spin–orbit coupling, masses in compounds of Tl, Pb, Bi, Po or At can be far off, and in our tests on two lead chalcogenides were about four times the measured ones or more."}, "notes": ["A carrier's mass is the harmonic mean over directions.", "The distance to the next band is the least at one k-point, among the states within 0.1 eV of the edge.", "Spin–orbit coupling on its heavy atoms can change the masses markedly.", "Coordinates of k are in the reciprocal axes of the conventional cell.", "The remaining notes are on the crystal's structure and ground state.", "A measured crystal that otherwise matches it is reported with a distortion to a lower symmetry, which the calculated one lacks.", "r²SCAN puts Cu's and Ag's filled d levels too high, so such a compound's gap is typically 0.6 to 1.1 eV too narrow, and can close.", "With spin–orbit coupling a gap in r²SCAN is usually too narrow, so it needn't be nearer the real one than the gap without."], "caution": "The crystal's structure or ground state is in some doubt; see the notes after the results.", "values": {"electron_mass_mₑ": 0.19, "electron_masses_by_direction_mₑ": {"in the ab plane": 0.14, "along c": 0.58}, "electron_density_of_states_mass_mₑ": 0.22, "effective_density_of_conduction_states_at_300_K_per_cm3": 2.6e+18, "conduction_bottom_at": "zone-boundary point k = (0, 0, 1.5)", "distance_to_the_next_conduction_band_eV": 1.64, "hole_mass_mₑ": 0.28, "hole_masses_by_direction_mₑ": {"in the ab plane": 0.27, "along c": 0.3}, "hole_density_of_states_mass_mₑ": 1.5, "effective_density_of_valence_states_at_300_K_per_cm3": 4.6e+19, "valence_top_at": "near k = (0.21, 0.21, 0)", "distance_to_the_next_valence_band_eV": 0.49}, "structure": {"cell": {"a": 4.171, "c": 19.793}, "sites": [["Ag", "3a", 0, 0, 0], ["Bi", "3b", 0, 0, 0.5], ["Se", "6c", 0, 0, 0.2538]], "relaxed_in": "r²SCAN", "starting_structure": "a calculated one from the Materials Project"}, "ground_state": {"method": "r²SCAN", "program": "dft", "energy_above_hull_meV_per_atom": 0, "magnetic_order": "none"}, "notes_on_the_results": {"notes": ["The remaining notes are on the crystal's structure and ground state.", "Learned potentials relaxed some other structures of this formula and put them higher, and DFT didn't calculate them, so one may still be lower."]}, "run_times": {"this_property": ["r²SCAN single point with band energies, 6 runs (4 atoms, 256 k-points): from 7 s (bands at 58 k-points) to 19 s (bands at 320 k-points) on 4 vCPUs, summing to 76 s.", "BoltzTraP2, band interpolation and Boltzmann transport (4 atoms, 2 bands, 809 irreducible k-points): 28 s on 4 vCPUs (AMD EPYC).", "Together these used 6.9 vCPU-minutes."]}}